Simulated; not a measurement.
{"formula": "LiTlPtO4", "space_group": "Imma", "property": "band gap", "method": {"name": "HSE06, without phonons or spin–orbit coupling, but for the values that name the coupling", "program": "dft", "known_error": "We have no test on such crystals, and in our tests on nine compounds of Pd, Pt or Ir without moments, none an oxide, fluoride or chloride, HSE06 missed the measured gap by 0.3 eV on average, either way."}, "notes": ["If this gap lies between the filled and the empty d levels of Pt, excitations within that shell can absorb light far below it.", "The change that spin–orbit coupling makes to the gap is from HSE06 made self-consistent with it."], "structure": {"cell": {"a": 6.187, "b": 6.661, "c": 9.19}, "sites": [["Li", "4e", 0, 0.25, 0.5849], ["Tl", "4a", 0, 0, 0], ["Pt", "4c", 0.25, 0.25, 0.25], ["O", "8h", 0, 0.052, 0.2491], ["O", "8i", 0.245, 0.25, 0.0309]], "relaxed_in": "r²SCAN", "starting_structure": "a calculated one from the Alexandria database"}, "values": {"band_gap_eV": 2.52, "gap_type": "direct", "valence_top_at": "Γ", "conduction_bottom_at": "Γ", "least_direct_gap_eV": 2.52, "band_gap_with_spin_orbit_eV": 2.51, "least_direct_gap_with_spin_orbit_eV": 2.51}, "ground_state": {"method": "r²SCAN", "program": "dft", "energy_above_hull_meV_per_atom": 71, "band_gap_eV": 1.6, "band_gap_with_spin_orbit_eV": 1.59, "magnetic_order": "none"}, "run_times": {"this_property": ["HSE06 single point with band energies (14 atoms, 48 k-points, bands at 3 k-points): 30 s on 16 vCPUs (Intel Xeon).", "HSE06 single point (14 atoms, 3×3×3 k-mesh): 8 s on 16 vCPUs (Intel Xeon).", "HSE06+SOC single point (14 atoms, 3×3×3 k-mesh): 1.9 min on 16 vCPUs (Intel Xeon).", "Together these used 40 vCPU-minutes."]}}